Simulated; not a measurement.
{"formula": "CuV2O6", "space_group": "P-1", "property": "refractive index and optical absorption", "method": {"name": "r²SCAN by independent particles, moved to HSE06's gap, without excitons, local fields, phonons or spin–orbit coupling", "program": "dft", "known_error": "We have no test on magnets, and in our tests on 54 other crystals with direct gaps over 1.2 eV, it missed the refractive index measured below the gap by 3% on average."}, "notes": ["The onsets share the error of HSE06's gap. In our tests on nine magnetic oxides of copper, HSE06's gap was always wider than the measured one, by 1.4 eV on average.", "Coordinates of k are in the reciprocal axes of the conventional cell.", "The remaining notes are on the crystal's structure and ground state.", "r²SCAN can choose the wrong magnetic order, or give one to a crystal that really has none."], "caution": "Some of these results are doubtful; see the notes after them.", "values": {"refractive_index_at_long_wavelengths": 2.18, "electronic_permittivity": 4.74, "refractive_index_at_589_nm": 2.26, "refractive_index_at_589_nm_by_polarisation": {"at 23° from a": 2.11, "at 22° from c": 2.26, "at 9° from b": 2.39}, "birefringence_at_long_wavelengths": 0.253, "birefringence_at_589_nm": 0.283, "abbe_number": 20, "onset_of_direct_absorption_at_1_per_μm_eV": 3.76, "onset_above_band_gap_eV": 0.44, "onset_of_direct_absorption_at_10_per_μm_eV": 4.29, "direct_absorption_at_589_nm_per_μm": 0, "efficiency_of_an_ideal_solar_cell_0.5_μm_thick_by_direct_absorption_percent": 0.3}, "structure": {"cell": {"a": 3.592, "b": 4.904, "c": 6.681, "alpha": 77.6, "beta": 86.51, "gamma": 73.87}, "sites": [["Cu", "1a", 0, 0, 0], ["V", "2i", 0.2122, 0.548, 0.681], ["O", "2i", 0.081, 0.8651, 0.752], ["O", "2i", 0.2856, 0.2825, 0.8877], ["O", "2i", 0.2733, 0.4688, 0.3986]], "relaxed_in": "r²SCAN", "starting_structure": "a calculated one from the Materials Project"}, "ground_state": {"method": "r²SCAN", "program": "dft", "energy_above_hull_meV_per_atom": 0, "magnetic_order": "ferromagnetic", "kind_of_order_is_decided_in_this_method": false}, "notes_on_the_results": {"notes": ["Every transition is moved up by 2.01 eV, which makes the least direct gap 3.73 eV, as in HSE06. The band gap in HSE06 is 3.32 eV, and without a phonon or the flip of a spin nothing is absorbed between the two.", "The transition across r²SCAN's least direct gap, at a point near k = (0.36, 0.25, 0.35), is weak: its Kane energy 2|p|²/m is 0.04 eV, as a mean over polarisations. No transition at that point up to 3.0 eV higher has a mean Kane energy of 1 eV.", "Some polarisation reaches 1 per μm at 3.74 eV, and at 4.15 eV all of them do, a spread of 0.41 eV.", "Up to 11 eV, the mean ε₂, smoothed, has peaks of 6.4 at 6.0 eV, 8.3 at 7.6 eV and 3.6 at 10.6 eV.", "The shift exceeds the gap that it corrects, so the strength of the absorption near the edge is uncertain. Where that absorption is strong, the index is uncertain too, even at long wavelengths. In a magnet one shift for all transitions is crude, and those within an ion's own shell, which colour many such crystals, are missing.", "The remaining notes are on the crystal's structure and ground state.", "The magnetic order is undecided, since the lowest states are too close to rank with confidence.", "The gap depends on the order: in r²SCAN and on the same k-points, another state, with opposed spins and no net moment, has a gap that is 0.07 eV wider.", "Without a U, the gap in r²SCAN of a compound with moments on an open d shell can be several times too narrow."]}, "run_times": {"this_property": ["HSE06 single point with band energies (9 atoms, 72 k-points, bands at 4 k-points, spin-polarised): 1.8 min on 16 vCPUs (Intel Xeon).", "r²SCAN single point with independent-particle optics, 2 runs (9 atoms, 378 k-points, spin-polarised): 68 s (1 k-point for the optics, 24 empty bands) and 5.7 min (36 empty bands) on 16 vCPUs (AMD EPYC).", "Together these used 2.3 vCPU-hours."]}}